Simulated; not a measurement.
{"property": "adsorption energy", "adsorbate": "NO", "adsorbate_name": "nitric oxide", "adsorbate_formula": "NO", "surface": "W(110), with half a layer of O in threefold hollows (2×1)", "series": ["Adsorption of light diatomic gases on W(110), with half a layer of O in threefold hollows (2×1), changing the molecule", "Adsorption of NO on metals with adsorbed O, changing the metal, with its usual cover of O"], "definition": "The energy of the slab with one adsorbate, less those of the relaxed clean slab and the free adsorbate, so that a negative one means binding. It has no zero-point, thermal or spin–orbit term.", "method": "Plane-wave PAW DFT, with a dipole correction and Gaussian smearing of 0.2 eV, extrapolated to none. r²SCAN+rVV10 relaxed the slabs at a cutoff of 570 eV with a Γ-centred 3×3 mesh. rev-vdW-DF2, vdW-DF2 and RPBE each relaxed the lowest structure and its references again, with no search of its own (so a looser form may be lower in it) and with the slab scaled to its own lattice, at 510 eV (570 for vdW-DF2). The free adsorbate is in a box, at Γ with 0.01 eV of smearing. The DFT code's cutoffs are the middle of a smooth edge, and its single points have its search for lower electronic states. The slab's runs have no spin, and that with the adsorbate was tested for a magnetic state.", "slab": "The slab was cut from the bulk crystal, with 4 atomic layers. The lowest 2 are held at the bulk's places. Its cell has 64 W and 8 O, and one adsorbate on one side, which is 0.88 per nm².", "search": "The learned potential PET-MAD with D3 and another learned potential proposed poses from 208 starts and 24 further moves. DFT took a few steps in 10 trials, and went on to relax 3. The search was for the whole molecule, and didn't look for its reactions, whose products may lie much lower. Starts were put in contact, so a barrier may lie between the gas and a structure here.", "known_errors": "This sort of face wasn't checked against measurements. On others r²SCAN+rVV10 mostly bound small adsorbates too strongly, with mean errors of 23% for atoms, radicals and CO on bare metals, 31% for other molecules there and 41% on bare conducting compounds. Against the RPA on its own structures, on Cu, Ru, Mo and TiN, r²SCAN+rVV10 bound molecules more strongly by 0.42 eV on average (44%, in 38 cases), and atoms and radicals by 0.45 eV (12%, in 17). rev-vdW-DF2 did so by 21% and 13%. In 70 random cases, two searches that were at least as thorough as this one differed by over 0.05 eV in five (by up to 1.2 eV, or about 50%), and in a sixth only one of them found a minimum with the molecule whole. So a lower structure is missed in a few per cent or more. In 25 cases, 1.3 to 2 times the area moved the energy by 0.02 eV on average (1%), and 0.19 at most. On ten metallic faces two more held layers moved CO's and O's energies by 0.06 eV on average (2%), and by 0.13 at most.", "adsorption_energy_eV": {"r²SCAN+rVV10": -3.05, "rev-vdW-DF2": -2.91, "vdW-DF2": null, "RPBE": -2.1}, "why_null": {"vdW-DF2": "It didn't keep this form in that functional. It is split into N (bonded to the surface's W) and O (bonded to the surface's W). Within the adsorbate 1 N–O bond opened."}, "agreement": "The 3 functionals agree on the sign. They span 0.95 eV, or 31% of r²SCAN+rVV10's value.", "log10_of_the_desorption_rate_per_s": {"about": "Only an estimate, which takes the binding energy for the barrier. Its prefactor of 1e15 per second is assumed, and could be off by two or three powers of ten. Each 0.1 eV of error in the energy is about another, and r²SCAN+rVV10 mostly binds too strongly, so the true rate is probably higher, and may lie outside the range. A reaction may come first.", "150 °C": {"r²SCAN+rVV10": -21, "range_over_the_functionals": [-21, -10]}, "300 °C": {"r²SCAN+rVV10": -12, "range_over_the_functionals": [-12, -3]}}, "in_r²SCAN+rVV10": {"geometry": {"about": "A bond here is a distance within 0.4 Å of the sum of two covalent radii, or 0.3 Å with H.", "binding": "Its N is bonded to 3 W of the surface; its O is bonded to 2 W of the surface.", "bonds_to_the_surface": {"adsorbate N to surface W (which had 2 O among its neighbours)": {"ang": [2.0], "bond_index_ICOBI": [0.74]}, "adsorbate N to surface W (which had 1 O among its neighbours)": {"ang": [2.08, 2.28], "bond_index_ICOBI": [0.57, 0.28]}, "adsorbate O to surface W (which had 1 O among its neighbours)": {"ang": [2.04], "bond_index_ICOBI": [0.46]}, "adsorbate O to surface W (which had 2 O among its neighbours)": {"ang": [2.32], "bond_index_ICOBI": [0.29]}}, "height_of_its_lowest_N_over_the_outermost_O_ang": 0.13, "its_most_changed_bonds_free_and_adsorbed_ang": {"N–O": [[1.146, 1.452]]}, "largest_move_in_the_slab_but_for_H_ang": {"O": 0.11}, "shortest_distance_to_its_periodic_images_ang": 9.56}, "parts_of_the_energy_eV": {"straining_the_slab": 0.24, "straining_the_adsorbate": 2.47, "joining_the_two_in_those_shapes": -5.76}, "rVV10's_term_within_the_whole_eV": -0.25, "bader_charges_e": {"net_on_the_adsorbate's_atoms": -1.42, "at_its_closest_bonds_before_and_after": {"adsorbate N": [0.45, -0.75], "surface W (which had 1 O among its neighbours)": [0.38, 0.77], "adsorbate O": [-0.45, -0.67], "surface W (which had 2 O among its neighbours)": [0.64, 1.01]}}, "dipole_of_the_free_adsorbate_debye": 0.18, "work_function_clean_and_covered_eV": [5.13, 5.41], "d_band_centre_of_the_clean_site_from_the_fermi_level_eV": {"W": -0.11}, "moments_muB": {"free_adsorbate": 1.0, "clean_slab": 0.0, "slab_with_the_adsorbate": 0.0, "of_which_on_the_adsorbate_by_hirshfeld": 0.0}, "vibrations": {"about": "Harmonic and unscaled. The slab is fixed. Modes against the surface are rough, and those under 100 cm⁻¹ aren't listed.", "free_per_cm": [1957], "adsorbed_per_cm": [757, 582, 483, 420, 324, 209], "change_of_zero_point_energy_on_adsorption_eV": 0.05}, "other_relaxed_structures": [{"binding": "Its N is bonded to 3 W of the surface; its O is bonded to 1 W of the surface.", "closest_bonds": ["adsorbate N to surface W (which had 1 O among its neighbours), 2.01 Å", "adsorbate N to surface W (which had 2 O among its neighbours), 2.01 Å"], "energy_from_the_same_zero_eV": -3.03}, {"binding": "Its N is bonded to 2 W of the surface; its O is bonded to 2 W of the surface.", "closest_bonds": ["adsorbate N to surface W (which had 1 O among its neighbours), 1.96 Å", "adsorbate N to surface W (which had 2 O among its neighbours), 1.98 Å"], "energy_from_the_same_zero_eV": -2.78}], "structure": {"about": "In Å, from the slab's nearest atom, with z along the outward normal.", "cell_ang": [[10.951, 0.0, 0.0], [-3.65, 10.325, 0.0], [0.0, 0.0, 25.0]], "adsorbate": ["N 1.23 0.98 1.24", "O 0.75 2.29 1.64"], "nearest_atoms_of_the_slab": ["W 0.00 0.00 0.00", "W 1.75 2.76 -0.08", "W 2.68 0.15 0.00", "W -0.86 2.64 0.01", "O -1.48 0.94 1.10", "O 3.27 3.60 1.13", "O 4.16 1.00 1.13", "O -0.50 -1.67 1.10", "O -2.30 3.57 1.13", "W 0.86 5.32 -0.10", "W 0.92 1.37 -2.27", "W 0.94 -2.55 -0.04"]}}, "as_the_other_functionals_relaxed_it": {"rev-vdW-DF2": {"lattice_longer_by_percent": 0.3, "bond_from_its_N_to_W_ang": 2.01}, "RPBE": {"lattice_longer_by_percent": 1.1, "bond_from_its_N_to_W_ang": 2.02}}, "orbital_levels_from_the_vacuum_eV": {"about": "An empty level within 1.2 eV of the vacuum is left out.", "r²SCAN+rVV10": {"free_adsorbate": {"highest_filled": -4.91, "lowest_empty": -3.91}}}, "runs_below": "They are those on the slab with its adsorbate, and any that ran out of memory. The references' had like inputs, and are left out with their warnings. The first steps were stopped after six on purpose, which the DFT code can call a failure.", "run_times": ["relaxations with a learned potential, and not DFT (74 atoms): 15 s on one shared H100.", "search for poses with the learned potential PET-MAD-S 1.6.0 and D3 (74 atoms): 412 s on 16 vCPUs (AMD EPYC).", "r²SCAN+rVV10 first steps from several poses in the DFT code, 3 runs (74 atoms): 1,255 to 2,054 s each on 16 vCPUs (AMD EPYC, Intel Xeon).", "r²SCAN+rVV10 forces at displaced structures, for vibrations, in the DFT code (74 atoms): 921 s on 16 vCPUs (AMD EPYC).", "r²SCAN+rVV10 single point (74 atoms): 1,450 s on 16 vCPUs (AMD EPYC).", "r²SCAN+rVV10 single point, 2 runs (74 atoms): 382 to 598 s each on 8 vCPUs (AMD EPYC, Intel Xeon).", "run in the DFT code that needed more memory: 485 s on 8 vCPUs (AMD EPYC).", "rev-vdW-DF2 relaxation (74 atoms): 272 s on 8 vCPUs (AMD EPYC).", "rev-vdW-DF2 single point (74 atoms): 127 s on 8 vCPUs (AMD EPYC).", "vdW-DF2 relaxation (74 atoms): 1,106 s on 8 vCPUs (Intel Xeon).", "vdW-DF2 single point (74 atoms): 202 s on 8 vCPUs (Intel Xeon).", "RPBE relaxation (74 atoms): 283 s on 8 vCPUs (Intel Xeon).", "RPBE single point (74 atoms): 333 s on 8 vCPUs (Intel Xeon)."]}